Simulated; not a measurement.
{"material": "amorphous Hf₀.₉Sc₀.₁O₁.₆₇N₀.₁₉ on GaN", "family": "amorphous insulators on GaN and silicon carbide", "design": {"channel": "GaN", "host": "Hf", "guest": "Sc", "share": 0.1, "nitrogen": 0.1}, "what": "one cell of amorphous Hf₀.₉Sc₀.₁O₁.₆₇N₀.₁₉", "formula": "Hf32Sc4N6O61", "method": "Quenched from the melt with the learned potential PET-MAD, which also gave the vibrations, and relaxed with its cell in r²SCAN (our DFT code). The gap with vibrations is from one snapshot, so its difference from the gap at rest is noisy. A gap is at Γ. It passes over one filled level for every 20 anions, and up to as many empty ones that are spread over fewer than ten atoms. The optical permittivity is from r²SCAN in VASP.", "check_against_measurements": {"summary": "Barriers for holes were compared with 18 photoemission values from three groups, mostly of simple oxides on GaN. A change of insulator within one group's values was 0.63 eV off, against 1.03 eV for predicting no change, but among the metal oxides alone it was hardly better than predicting no change. Barriers for electrons failed the same check (1.6 eV off, no better than no change), and oxynitrides, the interface's own dipole and the other properties are unchecked.", "properties": {"barrier for holes": {"bar": "missed, with an error in a change of 0.63 eV, where 0.5 was allowed and predicting no change gives 1.03", "least_change_taken_as_resolved": "0.65 eV"}}, "failed": {"barrier for electrons": "an error in a change of 1.63 eV, against a bar of 0.50 and 1.60 for predicting no change"}}, "known_limit": "Against 12 measured cases on GaN and SiC, ten of this method's conduction edges were within about 0.8 eV, as often high as low. MgO's was about 3 eV too low, and that of an oxide of Al and Ti 1.5 eV too high. So a change in the barrier for electrons between insulators was no better than predicting none.", "caveats": ["By our own rule, a cell is partly crystallised if its cations' strongest Bragg peak is over half a perfect crystal's. Glassy ones have 0.15 to 0.4 of it, and some lie between.", "The hybrid's gaps of these glasses can miss those of real films by about 2 eV either way. Silica's is 9.9 eV against a measured 8.9 (Afanas'ev and Stesmans, 2000), and MgO's barriers on GaN are 2.3 eV for holes and 0.1 for electrons, against a measured 1.2 and 2.8 (Supardan and colleagues, 2019)."], "quench_ps": 14.4, "partly_crystallised": false, "density_g_cm3": 8.521, "optical_permittivity_zz": 4.35, "gap_ev": {"r2scan": 4.051, "hse06": 5.013, "dielectric_dependent_pbe0": 5.595, "dielectric_dependent_pbe0_with_vibrations": 5.532}, "cations": {"Hf": {"anions_around": 6.219, "median_bond_angstrom": 2.114}, "Sc": {"anions_around": 6.5, "median_bond_angstrom": 2.122}}, "largest_force_left_ev_angstrom": 0.052, "structure_from_learned_potential": {"lattice_angstrom": [[11.035, 0.0, 0.0], [0.0, 11.035, 0.0], [0.0, 0.0, 11.035]], "sites_fractional": [["O", 0.1301, 0.9303, 0.0935], ["O", 0.4305, 0.7967, 0.5402], ["O", 0.4216, 0.2172, 0.5599], ["Hf", 0.9069, 0.6172, 0.9418], ["O", 0.8904, 0.0061, 0.9771], ["O", 0.633, 0.657, 0.5846], ["Hf", 0.545, 0.0906, 0.8005], ["O", 0.6492, 0.3367, 0.4304], ["O", 0.2667, 0.314, 0.9645], ["Hf", 0.1374, 0.7484, 0.7295], ["O", 0.1978, 0.3872, 0.5005], ["O", 0.9934, 0.461, 0.5727], ["O", 0.6801, 0.9856, 0.8749], ["Hf", 0.2362, 0.2607, 0.1393], ["O", 0.4876, 0.4861, 0.4953], ["Hf", 0.1061, 0.5603, 0.4683], ["O", 0.78, 0.7093, 0.8264], ["Hf", 0.6095, 0.8498, 0.5606], ["O", 0.2077, 0.9102, 0.648], ["Hf", 0.8175, 0.3118, 0.7706], ["Hf", 0.006, 0.8523, 0.4186], ["Sc", 0.9841, 0.1668, 0.9376], ["Sc", 0.0641, 0.0248, 0.6974], ["N", 0.3056, 0.0931, 0.1116], ["O", 0.801, 0.5271, 0.3807], ["Hf", 0.254, 0.9849, 0.9577], ["O", 0.1214, 0.0753, 0.8694], ["O", 0.2974, 0.0573, 0.4371], ["O", 0.8382, 0.1563, 0.4032], ["O", 0.906, 0.2527, 0.6108], ["Hf", 0.7185, 0.0867, 0.0282], ["O", 0.97, 0.9844, 0.538], ["Hf", 0.667, 0.58, 0.7614], ["O", 0.5127, 0.9844, 0.6466], ["Sc", 0.2174, 0.9966, 0.2659], ["N", 0.3225, 0.5603, 0.9665], ["O", 0.7922, 0.2257, 0.9307], ["Hf", 0.8121, 0.0763, 0.5808], ["Hf", 0.7284, 0.0078, 0.2909], ["O", 0.1798, 0.1673, 0.6258], ["Hf", 0.3317, 0.7785, 0.3826], ["Hf", 0.9101, 0.5058, 0.2234], ["Hf", 0.3332, 0.0354, 0.6171], ["Sc", 0.8421, 0.3613, 0.4738], ["O", 0.8526, 0.0844, 0.1721], ["Hf", 0.9767, 0.1825, 0.2736], ["N", 0.4186, 0.9036, 0.2651], ["O", 0.5613, 0.5166, 0.2464], ["Hf", 0.5796, 0.311, 0.2616], ["Hf", 0.5499, 0.3377, 0.6071], ["Hf", 0.1039, 0.3346, 0.6623], ["Hf", 0.6309, 0.5675, 0.413], ["O", 0.893, 0.0732, 0.7537], ["O", 0.0, 0.315, 0.8229], ["O", 0.6821, 0.9842, 0.4631], ["O", 0.4756, 0.4763, 0.7145], ["O", 0.7559, 0.8997, 0.6596], ["O", 0.731, 0.3707, 0.1669], ["O", 0.5887, 0.4852, 0.9], ["O", 0.9544, 0.3583, 0.3232], ["O", 0.5007, 0.268, 0.7855], ["N", 0.61, 0.1377, 0.2223], ["O", 0.0521, 0.7149, 0.557], ["O", 0.0275, 0.6048, 0.3141], ["O", 0.363, 0.0535, 0.8077], ["O", 0.7167, 0.4272, 0.6499], ["Hf", 0.8357, 0.8918, 0.8313], ["O", 0.2967, 0.6593, 0.7379], ["O", 0.2202, 0.4168, 0.771], ["O", 0.9208, 0.7859, 0.004], ["O", 0.0654, 0.6098, 0.8458], ["O", 0.8716, 0.8561, 0.2892], ["O", 0.0345, 0.0123, 0.299], ["O", 0.0034, 0.8611, 0.7706], ["O", 0.8116, 0.4811, 0.8544], ["O", 0.7954, 0.6001, 0.1039], ["O", 0.0023, 0.4997, 0.0536], ["O", 0.4835, 0.3846, 0.0744], ["O", 0.421, 0.8845, 0.0067], ["O", 0.2781, 0.6234, 0.4886], ["O", 0.5248, 0.656, 0.0576], ["Hf", 0.5427, 0.7799, 0.1978], ["Hf", 0.291, 0.2466, 0.4336], ["O", 0.3762, 0.666, 0.2517], ["O", 0.1619, 0.2051, 0.3055], ["O", 0.3862, 0.3033, 0.2868], ["N", 0.6539, 0.9173, 0.1417], ["Hf", 0.4182, 0.6228, 0.6141], ["O", 0.0533, 0.2237, 0.1004], ["Hf", 0.159, 0.4709, 0.9444], ["Hf", 0.4184, 0.3966, 0.8822], ["Hf", 0.6464, 0.5023, 0.0705], ["Hf", 0.4765, 0.028, 0.1361], ["N", 0.1684, 0.8328, 0.3503], ["O", 0.6802, 0.1867, 0.6751], ["O", 0.6113, 0.7445, 0.3667], ["O", 0.5439, 0.1255, 0.9844], ["Hf", 0.395, 0.7254, 0.9057], ["O", 0.2337, 0.8182, 0.8825], ["O", 0.2162, 0.4468, 0.154], ["Hf", 0.9567, 0.9132, 0.1265], ["Hf", 0.3764, 0.5244, 0.1456], ["O", 0.5227, 0.7078, 0.777]]}, "structure_after_r2scan": {"lattice_angstrom": [[11.002, -0.184, -0.101], [-0.184, 11.217, 0.185], [-0.101, 0.185, 10.985]], "sites_fractional": [["O", 0.133, 0.9241, 0.1001], ["O", 0.4437, 0.7862, 0.5211], ["O", 0.4178, 0.2248, 0.5632], ["Hf", 0.9094, 0.6198, 0.9421], ["O", 0.8969, 0.0048, 0.9869], ["O", 0.6432, 0.6606, 0.576], ["Hf", 0.5461, 0.0988, 0.8085], ["O", 0.6521, 0.3286, 0.4417], ["O", 0.2577, 0.3123, 0.9555], ["Hf", 0.1376, 0.7509, 0.7303], ["O", 0.1914, 0.3884, 0.4953], ["O", 0.9909, 0.4618, 0.5722], ["O", 0.6837, 0.9883, 0.8779], ["Hf", 0.234, 0.2576, 0.1342], ["O", 0.4935, 0.488, 0.4889], ["Hf", 0.1038, 0.5639, 0.467], ["O", 0.781, 0.7099, 0.8298], ["Hf", 0.6021, 0.8476, 0.6047], ["O", 0.2083, 0.9154, 0.6482], ["Hf", 0.8231, 0.3168, 0.7734], ["Hf", 0.009, 0.8605, 0.4296], ["Sc", 0.992, 0.1632, 0.9325], ["Sc", 0.0672, 0.0221, 0.7027], ["N", 0.3062, 0.0961, 0.1104], ["O", 0.7973, 0.5268, 0.3719], ["Hf", 0.2578, 0.9781, 0.9633], ["O", 0.126, 0.0676, 0.8759], ["O", 0.2962, 0.0693, 0.4383], ["O", 0.8362, 0.1335, 0.4076], ["O", 0.9031, 0.2538, 0.613], ["Hf", 0.727, 0.0797, 0.0294], ["O", 0.9677, 0.9854, 0.5474], ["Hf", 0.6746, 0.5788, 0.7553], ["O", 0.5033, 0.9847, 0.66], ["Sc", 0.2236, 0.9945, 0.2698], ["N", 0.3225, 0.558, 0.9537], ["O", 0.8035, 0.2241, 0.9302], ["Hf", 0.81, 0.074, 0.5899], ["Hf", 0.7223, 0.0044, 0.3082], ["O", 0.1775, 0.1699, 0.6297], ["Hf", 0.334, 0.772, 0.3674], ["Hf", 0.906, 0.4925, 0.2168], ["Hf", 0.3309, 0.0469, 0.6196], ["Sc", 0.8404, 0.3715, 0.4794], ["O", 0.8489, 0.0776, 0.1808], ["Hf", 0.9743, 0.1762, 0.2777], ["N", 0.4085, 0.9086, 0.259], ["O", 0.551, 0.5061, 0.2434], ["Hf", 0.5801, 0.3111, 0.2759], ["Hf", 0.5509, 0.343, 0.6082], ["Hf", 0.1056, 0.334, 0.6577], ["Hf", 0.632, 0.582, 0.4009], ["O", 0.9034, 0.0723, 0.7614], ["O", 0.0082, 0.3209, 0.8241], ["O", 0.6753, 0.9652, 0.4796], ["O", 0.4803, 0.4825, 0.7107], ["O", 0.7617, 0.9043, 0.6769], ["O", 0.7233, 0.3707, 0.1699], ["O", 0.5941, 0.4907, 0.8967], ["O", 0.9378, 0.3457, 0.3236], ["O", 0.5039, 0.2744, 0.7884], ["N", 0.6003, 0.1368, 0.26], ["O", 0.0527, 0.7127, 0.5577], ["O", 0.0316, 0.5856, 0.3059], ["O", 0.3636, 0.0597, 0.816], ["O", 0.7193, 0.4283, 0.6495], ["Hf", 0.8424, 0.8915, 0.8447], ["O", 0.3006, 0.6706, 0.7259], ["O", 0.2239, 0.423, 0.76], ["O", 0.9199, 0.7856, 0.012], ["O", 0.0674, 0.6122, 0.8457], ["O", 0.8737, 0.8517, 0.3006], ["O", 0.0396, 0.0108, 0.3041], ["O", 0.0042, 0.8571, 0.7757], ["O", 0.8216, 0.4859, 0.8444], ["O", 0.7965, 0.5923, 0.0972], ["O", 0.9986, 0.4938, 0.0496], ["O", 0.474, 0.3865, 0.0627], ["O", 0.4251, 0.8735, 0.0061], ["O", 0.2807, 0.6156, 0.4778], ["O", 0.5242, 0.6535, 0.0475], ["Hf", 0.5237, 0.794, 0.1658], ["Hf", 0.2876, 0.2545, 0.431], ["O", 0.362, 0.6721, 0.225], ["O", 0.1579, 0.2125, 0.3056], ["O", 0.3844, 0.3059, 0.2838], ["N", 0.646, 0.9363, 0.1426], ["Hf", 0.4176, 0.62, 0.6035], ["O", 0.0498, 0.2156, 0.1008], ["Hf", 0.1531, 0.4664, 0.9379], ["Hf", 0.4137, 0.3992, 0.8773], ["Hf", 0.6386, 0.5036, 0.0719], ["Hf", 0.4813, 0.0482, 0.1498], ["N", 0.1708, 0.8329, 0.3608], ["O", 0.6806, 0.1846, 0.6824], ["O", 0.6051, 0.7346, 0.3213], ["O", 0.5545, 0.131, 0.9913], ["Hf", 0.3961, 0.7238, 0.8933], ["O", 0.237, 0.8151, 0.8814], ["O", 0.2128, 0.4411, 0.1384], ["Hf", 0.9597, 0.9094, 0.1372], ["Hf", 0.3733, 0.5236, 0.138], ["O", 0.5315, 0.7217, 0.7608]]}, "run_times": ["r²SCAN and HSE06 on the channel's crystal in our DFT code (4 atoms): 11 s on 16 vCPUs (Intel Xeon).", "melt, quench and vibrations of the glass with PET-MAD, 6 runs (103 atoms): 1,043 to 2,090 s each on 4 vCPUs (AMD EPYC, Intel Xeon).", "r²SCAN relaxation of the glass in our DFT code, 6 runs (103 atoms): 337 to 747 s each on 16 vCPUs (AMD EPYC, Intel Xeon).", "levels of the glass in our DFT code, once with HSE06 and twice with dielectric-dependent PBE0, 6 runs (103 atoms): 491 to 1,050 s each on 16 vCPUs (AMD EPYC, Intel Xeon).", "melt and quench of the insulator on the channel with PET-MAD, 10 runs (285 atoms): 901 to 3,392 s each on 16 vCPUs (AMD EPYC, Intel Xeon).", "r²SCAN relaxation of the stack in our DFT code, 10 runs (375 atoms): 395 to 2,029 s each on 16 vCPUs (AMD EPYC, Intel Xeon)."]}